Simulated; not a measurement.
{"formula": "TaCl3", "space_group": "C2/m", "property": "relaxed structure and ground state", "method": {"name": "rVV10", "program": "VASP 6.6.1", "in_general": "The crystal is relaxed with density functional theory in VASP, a plane-wave PAW code, using rVV10, a nonlocal van der Waals functional, with spin. DFT starts from a learned potential's guess (PET-MAD or PET-OMat) where that lies near the starting structure, and from the starting structure too where the guess goes far. A few collinear magnetic orders are tried wherever a moment survives, and the relaxation keeps the starting symmetry unless such an order lowers it. All this is at 0 K, for perfectly ordered crystals, without zero-point energy, spin–orbit coupling or a Hubbard U. VASP gives the energies, forces and stresses, and our own optimiser moves the atoms and the cell, with the stress corrected for the finite cutoff.", "caveats": ["We have no measured structure of TaCl₃. This layered one is hypothetical, and may not be the solid that was measured."]}, "structure": {"cell": {"a": 6.204, "b": 9.927, "c": 6.334, "beta": 106.56}, "sites": [["Ta", "4g", 0, 0.1341, 0], ["Cl", "4i", 0.2617, 0, 0.2819], ["Cl", "8j", 0.2387, 0.3318, 0.2271]], "relaxed_in": "rVV10", "starting_structure": "a calculated one from the Alexandria database", "before_relaxation": {"space_group": "C2/m", "cell": {"a": 6.27, "b": 9.908, "c": 7.111, "beta": 105.27}, "sites": [["Ta", "4g", 0, 0.1333, 0], ["Cl", "4i", 0.2424, 0, 0.2536], ["Cl", "8j", 0.2338, 0.3306, 0.1957]]}}, "values": {"volume_Å3_per_atom": 23.37, "density_g_per_cm3": 5.1, "formation_energy_eV_per_atom": -1.365, "band_gap_eV": 0.2, "least_direct_gap_eV": 0.31, "magnetic_order": "none"}, "notes_on_the_results": {"notes": ["Relaxed TaCl₃: space group C2/m, 8 atoms in the primitive cell, 23.37 Å³ per atom, 5.10 g/cm³", "Neighbours: Ta has 6 Cl (2 at 2.44, 2 at 2.48 and 2 at 2.63 Å) and 1 Ta at 2.66 Å [TaCl₆ octahedron, angles 82 to 114°]. Cl1 has 2 Ta at 2.44 Å (66° apart). Cl2 has 2 Ta at 2.48 and 2.63 Å (98° apart).", "The strongest bonds, judged by their lengths, form layers, and the shortest contact between those is Cl–Cl at 3.42 Å.", "DFT ends in this structure both from the starting structure and from a learned potential's guess.", "Formation energy: −1.365 eV per atom, from bcc Ta (space group Im-3m) and Cl₂ molecules.", "Magnetism: no moments. No lower state came from starting with parallel or opposed spins.", "Band gap (rVV10): 0.20 eV, indirect, from the zone-boundary point k = (0, 1, 0) to a point near k = (0.75, 0, −0.39). The least direct gap is 0.31 eV, at the zone-boundary point k = (0, 1, 0). Here k is in the reciprocal axes of the conventional cell."]}, "run_times": {"this_calculation": ["The learned potential PET-MAD, first guess at the structure, which DFT may not use (8 atoms): 10 s on 4 vCPUs (AMD EPYC).", "VASP, rVV10 single point, 6 runs (8 atoms): from 31 s (24 k-points, spin-polarised, light settings) to 3.5 min (128 k-points) on 16 vCPUs, summing to 7.2 min.", "The learned potential PET-OMat, finite-difference Hessian to precondition DFT's relaxation, 4 runs (8 atoms): 8 to 10 s each on 4 vCPUs (AMD EPYC), summing to 36 s.", "VASP, rVV10 relaxation, 4 runs (8 atoms): from 51 s (24 k-points, 3 steps) to 2.8 min (48 k-points, 6 steps) on 16 vCPUs, summing to 8.2 min.", "VASP, rVV10 single point with band energies (8 atoms, 5×5×5 k-mesh, bands at 220 k-points): 94 s on 16 vCPUs (AMD EPYC).", "Together these used 4.6 vCPU-hours."]}}